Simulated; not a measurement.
{"formula": "MnGa2Br2Cl6", "space_group": "C2/m", "property": "Bader charges", "method": {"name": "r²SCAN+U+rVV10 (U = 1.7 eV on Mn), with Bader's analysis of the density", "program": "our DFT code", "known_error": "In our tests on over 100 crystals, our DFT code's and VASP's mean charges of an element differed by 0.01 e in the median, and by about 0.3 e at most, in perchlorates, where our DFT code's match a calculation with all the electrons."}, "notes": ["A Bader charge is not an oxidation state: in a salt it's usually smaller, and in an alloy it also counts how the atoms share the space.", "Our own script averages the atoms' charges, and gives any maximum of the density on a bond between two like atoms of a non-metal or metalloid to those atoms.", "The remaining notes are on the crystal's structure and ground state.", "In our tests on five chlorides and bromides, the gap in r²SCAN with a U was up to 1.5 eV too narrow.", "r²SCAN+U+rVV10 can choose the wrong magnetic order, or give one to a crystal that really has none."], "caution": "The crystal's structure or ground state is in some doubt; see the notes after the results.", "structure": {"cell": {"a": 12.009, "b": 8.458, "c": 5.953, "beta": 94.5}, "sites": [["Mn", "2a", 0, 0, 0], ["Ga", "4i", 0.1959, 0, 0.6346], ["Br", "4i", 0.3796, 0, 0.7546], ["Cl", "4i", 0.1806, 0, 0.2624], ["Cl", "8j", 0.0973, 0.199, 0.7608]], "relaxed_in": "r²SCAN+U+rVV10 (U = 1.7 eV on Mn)", "starting_structure": "a calculated one from the Open Quantum Materials Database"}, "values": {"mean_charges_e": {"Mn": 1.46, "Ga": 1.57, "Br": -0.47, "Cl": -0.61}, "mean_basin_volumes_Å3": {"Mn": 11.5, "Ga": 11.4, "Br": 40.6, "Cl": 30.8}}, "ground_state": {"method": "r²SCAN+U+rVV10", "program": "our DFT code", "energy_above_hull_meV_per_atom": 1, "magnetic_order": "antiferromagnetic", "kind_of_order_is_decided_in_this_method": false}, "notes_on_the_results": {"notes": ["The remaining notes are on the crystal's structure and ground state.", "The magnetic order is undecided, since the lowest states are too close to rank with confidence.", "The gap depends on the order: in r²SCAN+U+rVV10 and on the same k-points, another state, with a net moment of 5.0 μB per formula unit, has a gap that is 0.09 eV narrower."]}, "run_times": {"this_property": ["Our DFT code, r²SCAN+U+rVV10 single point with Bader charges (22 atoms, 72 k-points, spin-polarised): 64 s on 16 vCPUs (Intel Xeon)."]}}